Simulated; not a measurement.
{"formula": "WMo2Se2S4", "space_group": "P3m1", "property": "refractive index and optical absorption", "method": {"name": "r²SCAN+rVV10 by independent particles, moved to HSE06's gap, without excitons, local fields, phonons or spin–orbit coupling", "program": "dft", "known_error": "In our tests on 54 crystals with direct gaps over 1.2 eV, it missed the refractive index measured below the gap by 3% on average, while Abbe numbers were about a quarter too high, and absorption near the edge was often only half the measured."}, "notes": ["Local fields would lower the index and the absorption most for light polarised perpendicular to its layers. In our tests on four layered semiconductors, that index less the one within the layers was 0.2 to 0.6 too high, so a large birefringence may be half the real one, and a small one many times too small or of the wrong sign. If p, d or f levels of W form a band edge, spin–orbit coupling mixes them, which can brighten a weak or forbidden transition, though not one that parity forbids, and can shrink the spread between polarisations.", "The remaining notes are on the crystal's structure and ground state.", "With spin–orbit coupling a gap in r²SCAN+rVV10 is usually too narrow, so it needn't be nearer the real one than the gap without."], "caution": "Some of these results are doubtful; see the notes after them.", "values": {"refractive_index_at_long_wavelengths": 3.42, "electronic_permittivity": 11.8, "refractive_index_at_589_nm": 4.08, "refractive_index_at_589_nm_by_polarisation": {"across c": 4.53, "along c": 3.17}, "birefringence_at_long_wavelengths": 0.789, "birefringence_at_589_nm": 1.354, "abbe_number": null, "onset_of_direct_absorption_at_1_per_μm_eV": 1.87, "onset_above_band_gap_eV": 0.9, "onset_of_direct_absorption_at_10_per_μm_eV": 2.32, "direct_absorption_at_589_nm_per_μm": 9.6, "efficiency_of_an_ideal_solar_cell_0.5_μm_thick_by_direct_absorption_percent": 11.5}, "structure": {"cell": {"a": 3.214, "c": 19.592}, "sites": [["W", "1a", 0, 0, 0], ["Mo", "1a", 0, 0, 0.3573], ["Mo", "1b", "1/3", "2/3", 0.6729], ["Se", "1b", "1/3", "2/3", 0.0866], ["Se", "1b", "1/3", "2/3", 0.9134], ["S", "1a", 0, 0, 0.5942], ["S", "1a", 0, 0, 0.7517], ["S", "1b", "1/3", "2/3", 0.2786], ["S", "1b", "1/3", "2/3", 0.436]], "relaxed_in": "r²SCAN+rVV10", "starting_structure": "a calculated one from the Alexandria database"}, "ground_state": {"method": "r²SCAN+rVV10", "program": "dft", "energy_above_hull_meV_per_atom": 41, "magnetic_order": "none"}, "notes_on_the_results": {"notes": ["Every transition is moved up by 0.26 eV, which makes the least direct gap 0.98 eV, as in HSE06. That is also its band gap.", "The transition across r²SCAN+rVV10's least direct gap, at H, is forbidden or nearly so: its Kane energy 2|p|²/m is under 0.01 eV. The first transition at that point whose mean Kane energy is 1 eV or more lies 0.92 eV higher.", "Direct absorption that is under 1 per μm, but can still matter in a thick piece, begins at the least direct gap of 0.98 eV.", "Some polarisation reaches 1 per μm at 1.87 eV, and at 2.31 eV all of them do, a spread of 0.44 eV. By axis, it is first reached at 1.87 eV across c and 2.31 eV along c.", "Up to 8 eV, the mean ε₂, smoothed by 0.1 eV, has peaks of 19 at 3.2 eV and 13 at 4.9 eV.", "Light of 589 nm lies above the direct gap, so the index there is the real part of a complex one, which we haven't tested and which can change fast with the wavelength. The mean index rises by 0.3491 from 656 to 486 nm, for an Abbe number of 8.8, which doesn't count, since the crystal absorbs at or near those wavelengths.", "The mean indices, the absorption, its onsets and the efficiency are from n and k averaged over the three principal polarisations, whose permittivities are the eigenvalues of the complex tensor. The electronic permittivity is the mean of those eigenvalues in the static limit, and so needn't be the mean index squared. At 589 nm the three polarisations have indices of 3.17, 4.53 and 4.53, and coefficients 4πk/λ of 0.40, 14 and 14 per μm. Where the polarisations differ much, a real film or powder can be far from their mean, depending on its grains' size and orientation.", "Sunlight (AM1.5G) offers 49.5 mA/cm² above the band gap of 0.98 eV, of which a film 500 nm thick on a mirror, with no reflection at its front, absorbs 18.8. With only the radiative loss of a perfect absorber with that gap, a film's efficiency would be 11.5%.", "Spin–orbit coupling, which is left out, narrows the least direct gap by 0.30 eV, and may move the onsets by as much. The absorption at 589 nm could then be much stronger. A solar cell's efficiency could be far from this one.", "The onsets share the error of HSE06's gap. In our tests on 27 semiconductors to which it gave under 1 eV, HSE06 missed the measured gap by 0.2 eV on average.", "The remaining notes are on the crystal's structure and ground state.", "Another structure of this formula, one from the Materials Project in space group P3m1 too but with its atoms arranged differently, lies 6 meV per atom below the crystal.", "At its size, the gap in r²SCAN+rVV10 is typically 20 to 40% too narrow, by our tests, and can be under half the real one."]}, "run_times": {"this_property": ["HSE06 single point with band energies (9 atoms, 144 k-points, bands at 3 k-points): 63 s on 16 vCPUs (AMD EPYC).", "HSE06 single point (9 atoms, 144 k-points): 24 s on 16 vCPUs (AMD EPYC).", "r²SCAN+rVV10 single point with independent-particle optics (9 atoms, 225 k-points, 99 bands, k·p interpolation between the k-points): 38 s on 4 vCPUs (AMD EPYC).", "r²SCAN+rVV10 single point with independent-particle optics (9 atoms, 225 k-points, 1 k-point for the optics, 29 empty bands): 38 s on 4 vCPUs (AMD EPYC).", "Together these used 28 vCPU-minutes."]}}